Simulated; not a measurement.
{"formula": "Hg2GeO4", "space_group": "Fddd", "property": "point defect", "of": {"defect": "O vacancy"}, "method": {"name": "DD-RSH-CAM supercell at one k-point, with the atoms held where r²SCAN+rVV10 left them after a search in PBEsol, and corrected for its size", "program": "VASP 6.6.1, with our DFT code for the band gap and the permittivities, and pydefect 0.10.1 for the correction", "known_error": "Seven anion vacancies' levels were 0.2 eV from measured ones on average."}, "notes": ["Charges from +2 to 0 were calculated, in a supercell of 56 atoms whose images lie 10.2 Å apart. There, at one mean-value k-point, away from Γ, VASP relaxed eight defect structures with PBEsol, and then, with r²SCAN+rVV10, the best at each charge that the defect held. A relaxation stops, often at its first step in the second functional, once it is predicted to gain under 4 meV more in the first or 8 meV in the second, and that gain is counted. One that runs out of steps may have up to 50 meV left. The size correction (after Kumagai and Oba) uses a static permittivity of 8.8 to 14.6 by axis.", "VASP then ran DD-RSH-CAM on three of the defect's structures and on the perfect cell, with the atoms held. Those are the states that were stable in r²SCAN or might become so, and the hybrid hasn't tested any other charge. The valence-band top is the perfect cell's highest level, moved by r²SCAN's step from its k-point to the true top, and the gap of 3.2 eV is DD-RSH-CAM's by our DFT code. These values leave out spin–orbit coupling, which hardly changes the ground state's gap. DD-RSH-CAM's share of exact exchange falls from 100% at short range to 21% at long range, which is the inverse of the crystal's electronic permittivity, and is half way between at 0.4 Å.", "Only the nearest neighbours are listed, so longer bonds may be left out.", "In our tests on nine oxides of Zn, Cd or main-group metals, DD-RSH-CAM's gap was always wider than the measured one, by 0.7 eV on average. So this gap may be too wide, and levels may lie nearer one edge or both than is given.", "The remaining notes are on the crystal's structure and ground state.", "The gap in r²SCAN+rVV10 is typically 20 to 30% too narrow, by our tests."], "caution": "Some of these results are doubtful; see the notes after them.", "structure": {"origin_choice": 2, "cell": {"a": 6.639, "b": 10.483, "c": 11.529}, "sites": [["Hg", "16f", 0.125, 0.4512, 0.125], ["Ge", "8a", 0.125, 0.125, 0.125], ["O", "32h", 0.0187, 0.268, 0.4584]], "relaxed_in": "r²SCAN+rVV10", "starting_structure": "a measured one from the Crystallography Open Database"}, "values": {"host_band_gap_eV": 3.17, "stable_charges": [2, 0], "further_charges_may_be_stable": true, "transition_levels": [{"charges": "+2/0", "above_valence_band_eV": 2.49, "below_conduction_band_eV": 0.68}]}, "ground_state": {"method": "r²SCAN+rVV10", "program": "our DFT code", "energy_above_hull_meV_per_atom": 18, "magnetic_order": "none"}, "notes_on_the_results": {"notes": ["As the Fermi level rises through the gap, the defect's charge goes from +2 to 0. (+2/0) lies 2.49 eV above the valence-band top and 0.68 eV below the conduction-band bottom. It takes more than one electron at once (negative U), and there the charge +1 lies 0.15 eV higher. No negative state was found to be stable in the gap.", "Counting from the valence-band top, the study from r²SCAN+rVV10's energies, in HSE06's gap of 2.3 eV, has (+2/0) at 1.49 eV. That puts (+2/0) 0.79 eV below HSE06's conduction-band bottom.", "At a charge of +2, one Ge atom nearby moves 1.0 Å away from the site, and then has 4 O at 1.74 to 1.90 Å. At a charge of 0, its nearest Ge (at first 1.76 Å away) moves about 0.3 Å inwards, and its nearest Hg (at first 2.07 Å away) moves about 0.4 Å inwards.", "At a charge of 0, DD-RSH-CAM leaves a force of 1.4 eV/Å, net of any in the perfect cell, on an atom, so that state might gain up to some tenths of an eV by relaxing.", "No run was made at a negative charge, since the search stops where PBEsol shows no level of the defect's own for more electrons, so such a state isn't ruled out.", "The remaining notes are on the crystal's structure and ground state.", "Learned potentials relaxed some other structures of this formula and put them higher, and DFT didn't calculate them, so one may still be lower."]}, "run_times": {"this_property": ["Our DFT code, r²SCAN DFPT permittivity and Born charges with their ground state (14 atoms, 5×5×5 k-mesh, further k-points of its own for the field's response): 54 s on 16 vCPUs (AMD EPYC).", "Our DFT code, RPA@r²SCAN dielectric matrix at one q-point with its ground state (14 atoms, 3 k-points, 837 empty bands, 150 eV screening cutoff): 23 s on 16 vCPUs (Intel Xeon).", "Our DFT code, DD-RSH-CAM single point (14 atoms, 105 k-points): 2.4 min on 16 vCPUs (Intel Xeon).", "Our DFT code, DD-RSH-CAM's screened stand-in single point with band energies (14 atoms, 105 k-points, bands at 3 k-points): 3.6 min on 16 vCPUs (Intel Xeon).", "Our DFT code, r²SCAN single point, 2 runs (14 atoms): 8 s (45 k-points) and 15 s (6×6×6 k-mesh) on 4 vCPUs (AMD EPYC).", "Our DFT code, r²SCAN single point with band energies, 3 runs (14 atoms): from 8 s (45 k-points, bands at 12 k-points) to 14 s (45 k-points, bands at 58 k-points) on 4 vCPUs (AMD EPYC), summing to 33 s.", "Our DFT code, HSE06 single point with band energies (14 atoms, 105 k-points, bands at 3 k-points): 2.0 min on 16 vCPUs (AMD EPYC).", "Our DFT code, r²SCAN DFPT Γ-point phonons, permittivity and Born charges with their ground state (14 atoms, 5×5×5 k-mesh, further k-points of its own for the field's response): 86 s on 16 vCPUs (AMD EPYC).", "pydefect, finite-size charge corrections, 8 runs: 2 to 3 s each on 4 vCPUs (AMD EPYC), summing to 18 s.", "Its runs, timed or not, include those on the perfect crystal, and the semilocal search for the defect's structures."]}}